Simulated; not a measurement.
{"formula": "C13H11Cl2NO4", "space_group": "P-1", "property": "Bader charges", "method": {"name": "r²SCAN+rVV10, with Bader's analysis of the density", "program": "our DFT code", "known_error": "In our tests on over 100 crystals, our DFT code's and VASP's mean charges of an element differed by 0.01 e in the median, and by about 0.3 e at most, in perchlorates, where our DFT code's match a calculation with all the electrons."}, "notes": ["Sites are numbered by element in the order of the structure's list, and are given only where an element's atoms differ by 0.05 e or more.", "A Bader charge is not an oxidation state: in a salt it's usually smaller, and in an alloy it also counts how the atoms share the space.", "Our own script averages the atoms' charges, and gives any maximum of the density on a bond between two like atoms of a non-metal or metalloid to those atoms."], "caution": "The crystal's structure or ground state is in some doubt; see the notes after the results.", "values": {"mean_charges_e": {"C": 0.36, "H": 0.18, "O": -1.2, "N": -1.37, "Cl": -0.24}, "charges_of_unlike_sites_e": {"C1": 0.1, "C2": 1.02, "C3": -0.02, "C4": 0.67, "C5": 0.5, "C6": 0.93, "C7": -0.02, "C8": 0.5, "C9": 0.96, "C10": 0.01, "C11": 0.05, "C12": -0.01, "C13": 0.01, "H1": 0.55, "H2": 0.07, "H3": 0.05, "H4": 0.07, "H5": 0.06, "H6": 0.07, "H7": 0.14, "H8": 0.66, "H9": 0.04, "H10": 0.14, "H11": 0.11}, "mean_basin_volumes_Å3": {"C": 9.1, "H": 5.4, "O": 16.6, "N": 12.8, "Cl": 28.1}}, "structure": {"cell": {"a": 4.965, "b": 11.137, "c": 11.502, "alpha": 96.21, "beta": 92.48, "gamma": 91.08}, "sites": [["C", "2i", 0.0064, 0.1596, 0.2385], ["C", "2i", 0.0352, 0.285, 0.2833], ["C", "2i", 0.0463, 0.3316, 0.8651], ["C", "2i", 0.1684, 0.1107, 0.1543], ["C", "2i", 0.2041, 0.3185, 0.7578], ["C", "2i", 0.2575, 0.3624, 0.235], ["C", "2i", 0.2535, 0.8721, 0.3852], ["C", "2i", 0.2782, 0.3838, 0.5731], ["C", "2i", 0.3764, 0.186, 0.1007], ["C", "2i", 0.4038, 0.2342, 0.7398], ["C", "2i", 0.4131, 0.3073, 0.1468], ["C", "2i", 0.4622, 0.7783, 0.3645], ["C", "2i", 0.4707, 0.2985, 0.5505], ["H", "2i", 0.0017, 0.5451, 0.3131], ["H", "2i", 0.0322, 0.7564, 0.1165], ["H", "2i", 0.0987, 0.8434, 0.4415], ["H", "2i", 0.121, 0.6077, 0.1433], ["H", "2i", 0.1608, 0.8946, 0.3031], ["H", "2i", 0.1776, 0.3664, 0.9403], ["H", "2i", 0.2203, 0.4477, 0.5126], ["H", "2i", 0.2924, 0.9789, 0.0547], ["H", "2i", 0.3456, 0.9556, 0.4301], ["H", "2i", 0.426, 0.7064, 0.5309], ["H", "2i", 0.4507, 0.1777, 0.8087], ["O", "2i", 0.1033, 0.6656, 0.6409], ["O", "2i", 0.1543, 0.9961, 0.1137], ["O", "2i", 0.2806, 0.4699, 0.278], ["O", "2i", 0.4996, 0.1336, 0.0187], ["N", "2i", 0.1487, 0.3906, 0.6735], ["Cl", "2i", 0.2374, 0.9271, 0.7045], ["Cl", "2i", 0.3437, 0.6076, 0.9121]], "relaxed_in": "r²SCAN+rVV10", "starting_structure": "a measured one from the Crystallography Open Database"}, "ground_state": {"method": "r²SCAN+rVV10", "program": "our DFT code", "energy_above_hull_meV_per_atom": 276, "magnetic_order": "none"}, "notes_on_the_results": {"notes": ["The remaining notes are on the crystal's structure and ground state.", "In our tests on crystals of molecules, so narrow a gap in r²SCAN+rVV10 was typically 25 to 40% narrower than HSE06's, which may itself be too narrow."]}, "run_times": {"this_property": ["Our DFT code, r²SCAN+rVV10 single point with Bader charges (62 atoms, 72 k-points): 43 s on 16 vCPUs (AMD EPYC)."]}}